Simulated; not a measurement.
{"formula": "Er(OH)3", "space_group": "P6_3/m", "property": "surface energy and band edges", "of": {"face": "(1 0 -1 1)", "termination": "half a plane of H, with O at 0.51 Å, half a plane of H at 0.65 Å and O at 0.81 Å beneath it as cut"}, "method": {"name": "r²SCAN on a slab, with HSE06 for the band edges that are marked so", "program": "our DFT code", "known_error": "In our tests on ten faces, ionisation energies were on average 0.4 eV off in HSE06 and 0.8 in r²SCAN, and up to 1.1 and 1.7 too low (MgO), and seven faces' affinities 0.3 and 0.4 eV off on average, and up to 0.9 and 1.2; the surface energy is untested."}, "notes": ["The band edges are the crystal's own, and leave out the face's states in the gap.", "The cut isn't flat, but goes round some atoms.", "The band edges leave out the 4f levels of Er, which may really lie in the gap and set the ionisation energy or the affinity.", "The slab is bare and stoichiometric. A learned potential (PET-OMat) chose its cut and starting positions, from which r²SCAN relaxed it, with its middle held. A reconstruction may have been missed.", "The remaining notes are on the crystal's structure and ground state.", "Er is calculated as trivalent, with its 4f electrons held in the core, so their moment and levels are left out. Its PAW file is pslibrary's, regenerated with an added f projector that was set by agreement with VASP.", "The gap in r²SCAN is usually too narrow, but the 4f levels that are left out, above all Pr's and Tb's, can really lie inside a wide gap, and make the real one narrower still."], "caution": "Some of these results are doubtful; see the notes after them.", "structure": {"cell": {"a": 6.216, "c": 3.474}, "sites": [["Er", "2c", "1/3", "2/3", 0.25], ["O", "6h", 0.3968, 0.0848, 0.25], ["H", "6h", 0.277, 0.1397, 0.25]], "relaxed_in": "r²SCAN", "starting_structure": "a measured one from the Crystallography Open Database", "slab": {"atoms": 84, "thickness_A": 17.5, "surface_cell": {"a": 6.22, "b": 7.12, "gamma": 64.1}}}, "values": {"surface_energy_J_per_m2": 0.51, "ionisation_energy_eV": 5.27, "electron_affinity_eV": 0.89, "ionisation_energy_hse06_eV": 6.04, "electron_affinity_hse06_eV": 0.52, "gap_at_face_eV": 4.21, "empty_surface_states_below_conduction_bottom_eV": 0.16, "tensile_surface_stress_averaged_over_directions_N_per_m": 1.9, "outer_atoms_move_out_from_slab_middle_A": {"H": 0.37}}, "ground_state": {"method": "r²SCAN", "program": "our DFT code", "energy_above_hull_meV_per_atom": 0, "magnetic_order_without_4f_moments": "none"}, "notes_on_the_results": {"notes": ["Relaxing moves H atoms by up to 1.1 Å, so the values are of a face that has rearranged, and may no longer end as it was cut.", "The lowest of the face's empty states lies only 1.06 eV under the vacuum level, and so may reach well outside the face.", "The cut breaks 15.1 Er–O (2.37 Å) bonds per nm², besides 15.1 H···O (2.30 Å) hydrogen bonds, for the two new faces together.", "The remaining notes are on the crystal's structure and ground state.", "Learned potentials relaxed some other structures of this formula and put them higher, and DFT didn't calculate them, so one may still be lower."]}, "run_times": {"this_property": ["The learned potential PET-OMat, first guess at the structure, which DFT may not use (14 atoms): 12 s on 4 vCPUs (AMD EPYC).", "The learned potential PET-OMat, screening and relaxations of candidate slabs, 3 runs (at most 128 atoms): from 2.9 min (1 face) to 8.4 min (12 faces) on 16 vCPUs (AMD EPYC), summing to 15 min.", "Our DFT code, r²SCAN relaxation in a fixed cell, 6 runs (cell with vacuum): from 12 s (28 atoms, 15 k-points, 6 steps) to 32 s (84 atoms, 9 k-points, 8 steps) on 16 vCPUs, summing to 2.2 min.", "Our DFT code, r²SCAN single point, 6 runs: from 8 s (14 atoms, 120 k-points) to 22 s (56 atoms, 4 k-points, cell with vacuum) on 4 vCPUs (AMD EPYC), summing to 74 s.", "Our DFT code, r²SCAN single point, 6 runs (cell with vacuum): from 9 s (42 atoms, 24 k-points) to 20 s (84 atoms, 12 k-points) on 16 vCPUs (AMD EPYC), summing to 87 s.", "Our DFT code, r²SCAN single point with band energies, 3 runs (cell with vacuum): from 17 s (42 atoms, 24 k-points, bands at 28 k-points) to 36 s (84 atoms, 12 k-points, bands at 20 k-points) on 16 vCPUs (AMD EPYC), summing to 86 s.", "Our DFT code, r²SCAN single point with band energies, 2 runs (14 atoms, bands at 1 k-point): 7 s (54 k-points) and 7 s (96 k-points) on 4 vCPUs (AMD EPYC).", "Our DFT code, HSE06 single point, 4 runs: from 11 s (14 atoms, 54 k-points) to 7.1 min (56 atoms, 8 k-points, cell with vacuum) on 16 vCPUs (AMD EPYC), summing to 14 min.", "Together these used 9.1 vCPU-hours.", "These runs were for 3 cuts of its faces together."]}}